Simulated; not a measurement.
{"formula": "BiOCl", "space_group": "P4/nmm", "property": "the optical frequencies, with the atoms that move in each", "method": {"name": "lattice dynamics at Γ, starting from the crystal as relaxed in PBE+D3", "program": "our DFT code", "run_in": "PBE+D3", "as_run": ["Our DFT code calculated the vibrations at Γ by perturbation theory in PBE+D3, for the relaxed crystal."], "in_general": "The harmonic frequencies at the zone centre of the primitive cell are calculated in the ground state's own method and magnetic order, for a metal or an insulator. They leave out the longitudinal shift, anharmonicity and the rest of the zone, so they can't show that a crystal is stable. Against 15 or more crystals' measurements, r²SCAN's and HSE06's highest frequency was typically 2 or 3% off, more if soft. Our DFT code gives the force constants, or VASP the forces on displaced atoms, from which our own scripts take them. The scripts impose the crystal's symmetry and the acoustic sum rule, and find the modes."}, "notes": ["Our DFT code calculated the vibrations at Γ by perturbation theory in PBE+D3, for the relaxed crystal."], "structure": {"origin_choice": 2, "cell": {"a": 3.906, "c": 7.348}, "sites": [["Bi", "2c", 0.25, 0.25, 0.1728], ["O", "2a", 0.75, 0.25, 0], ["Cl", "2c", 0.25, 0.25, 0.6462]], "relaxed_in": "PBE+D3", "starting_structure": "a measured one from the Crystallography Open Database"}, "values": {"lowest_optical_vibration_at_Γ_in_cm⁻¹": 68, "highest_vibration_at_Γ_without_the_longitudinal_shift_in_cm⁻¹": 465}, "notes_on_the_results": {"notes": ["Optical vibrations at Γ in cm⁻¹, each with the element that has the largest share of its kinetic energy: 68 (×2, 100% Bi), 86 (×2, 80% Cl), 129 (84% Cl), 145 (79% Bi), 147 (×2, 100% Cl), 196 (79% Cl), 283 (×2, 91% O), 386 (100% O), 438 (×2, 100% O), 465 (93% O). In a polar crystal these are the transverse frequencies.", "Each element's frequency in cm⁻¹, if one of its atoms moved in every primitive cell, all in step, with the other atoms held, as a root mean square over sites and directions: Bi 93, O 383 and Cl 141. That leaves out the forces between an atom and its own copies, the nearest 3.9 Å away, so an atom that moved alone could be far faster. The root mean square of all the frequencies at Γ, with the three acoustic ones as zero, is 242 cm⁻¹."]}, "run_times": {"this_calculation": ["Our DFT code, PBE+D3 DFPT Γ-point phonons with their ground state (6 atoms, 128 k-points): 31 s on 4 vCPUs (Intel Xeon)."]}}